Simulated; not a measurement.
{"formula": "TeSe", "space_group": "P1", "property": "doping limits", "method": {"name": "r²SCAN+rVV10 supercells of the charged native defects, at one k-point, corrected for their size, and set against HSE06's band edges", "program": "VASP 6.6.1, with our DFT code for the band edges and the permittivity, and pydefect 0.10.1 for the correction", "known_error": "Where two crystals' limits differed by 0.75 eV or more, the one with the lower value had reached the higher measured carrier density in 26 of 26 p-type pairs, mostly against three oxides, and 36 of 47 n-type ones, and in wide gaps the limits can be too hopeful by 0.7 eV or more."}, "notes": ["A limit is the Fermi level at which the first of these native defects costs nothing, and says nothing of whether a dopant dissolves or is shallow.", "The remaining notes are on the crystal's structure and ground state.", "Without spin–orbit coupling, a narrow gap in r²SCAN+rVV10 of a compound of Sb, Te, Hg or Tl can be too wide as well as too narrow.", "With spin–orbit coupling a gap in r²SCAN+rVV10 is usually too narrow, so it needn't be nearer the real one than the gap without."], "caution": "Some of these results are doubtful; see the notes after them.", "structure": {"cell": {"a": 4.314, "b": 4.361, "c": 10.986, "alpha": 89.07, "beta": 89.46, "gamma": 61.12}, "sites": [["Te", "1a", 0, 0, 0], ["Te", "1a", 0.0043, 0.9924, 0.5149], ["Te", "1a", 0.7362, 0.7229, 0.336], ["Se", "1a", 0.5047, 0.2229, 0.1666], ["Se", "1a", 0.504, 0.23, 0.6816], ["Se", "1a", 0.7339, 0.7725, 0.8357]], "relaxed_in": "r²SCAN+rVV10", "starting_structure": "a calculated one from the Materials Project"}, "values": {"host_band_gap_eV": 1.02, "p_type_limit_above_valence_band_eV": null, "n_type_limit_below_conduction_band_eV": 0.13, "growth_for_these_limits": "the only one that competing phases leave", "are_only_lower_bounds": true}, "ground_state": {"method": "r²SCAN+rVV10", "program": "our DFT code", "energy_above_hull_meV_per_atom": 2, "magnetic_order": "none"}, "notes_on_the_results": {"notes": ["The limits are from vacancies of Te and Se; interstitial Te and Se; the antisites Te on Se and Se on Te. Net charges are in brackets, with any spin. The elements' usual charges are no guide here, so each is taken with its electrons paired at growing charges of both signs, up to one that is too great for it, and beyond 4 only as far as its ions' full charges lead. Unpaired electrons are tried where one of those states has a level for them. A listed state needn't be the defect's stable one anywhere in the gap, and at a high charge may include carriers that the host traps beside it. A defect that rebuilds its bonds in a way that wasn't calculated may cost less, which would make a limit too hopeful. The supercell has 48 atoms, and its images lie 11.5 Å apart. There, at one mean-value k-point, away from Γ, VASP relaxed 162 defect structures with PBEsol, and then, with r²SCAN+rVV10, each defect's best at each charge that it held. A relaxation stops, often at its first step in the second functional, once it is predicted to gain under 4 meV more in the first or 8 meV in the second, and that gain is counted. One that runs out of steps may have up to 50 meV left. The size correction (after Kumagai and Oba) uses a static permittivity of 19 to 31 by axis.", "Aligned by the mean electrostatic potential, HSE06's valence-band top lies 0.19 eV below r²SCAN+rVV10's, and its conduction-band bottom 0.20 eV above r²SCAN+rVV10's, whose gap is 0.63 eV with the supercell's settings. These values leave out spin–orbit coupling, which narrows the ground state's gap by 0.14 eV. The chemical potentials are bounded by the crystal's competing phases, calculated in our DFT code with r²SCAN+rVV10 at 0 K. Any lower form of its own formula is ignored. These energies put the crystal 2 meV per atom above its competing phases of other formulas, which is within the functional's error, so it is taken as level with them, which narrows the chemical potentials' range or fixes them.", "p-type limit: not settled, since the whole cell rearranged around Te on Se (6+) and Te on Se (8+), which might pin first. The structures that did settle put it at −0.21 eV or more, counted from the valence-band top into the gap. Only with the Fermi level at that value would Te on Se (4+) cost nothing. This is with chemical potentials, counted from the elements at 0 K, of −0.02 eV for Te and −0.01 eV for Se, in equilibrium with solid Te₂Se from our own calculations and solid TeSe₂ from the Materials Project. The limit depends on how stable solid Te₂Se really is, for which only a predicted structure was used.", "In that growth, with the Fermi level at the valence-band top, the formation energies, in the order in which the donors would pin it, are 0.85 eV for Te on Se (4+), 0.51 eV for the Se vacancy (2+), 0.81 eV for Te on Se (3+, spin 1/2), 1.38 eV for the Se vacancy (4+), 0.36 eV for Te on Se (+, spin 1/2), 0.75 eV for Te on Se (2+), 1.51 eV for interstitial Te (4+), 0.77 eV for the Te vacancy (2+), 2.66 eV for interstitial Te (6+), 2.31 eV for interstitial Te (5+, spin 1/2), 1.99 eV for interstitial Se (4+), 1.74 eV for interstitial Te (3+, spin 1/2), 1.25 eV for interstitial Se (2+), 1.37 eV for interstitial Te (2+) and 1.40 eV for interstitial Te (+, spin 1/2). Where a defect costs more at a greater charge, by these energies it never takes that charge with the Fermi level in the gap. Te on Se (4+) has 3 Te at 2.86 to 3.41 Å and 2 Se at 3.14 to 3.34 Å, where Se had 2 Se at 2.42 to 3.45 Å and 2 Te at 2.60 to 3.34 Å (of which 1 Se is now 3.51 Å away), and lies 0.5 Å off the site, and 2 Se atoms have moved 0.8 Å off their sites.", "n-type limit: 0.13 eV, counted from the conduction-band bottom into the gap. With the Fermi level there, the Te vacancy (2−) costs nothing. By HSE06's edges that is too near the edge to tell whether n-type doping is hindered. This is in the same growth. The limit depends on how stable solid Te₂Se really is, for which only a predicted structure was used.", "In that growth, with the Fermi level at the conduction-band bottom, the formation energies, in the order in which the acceptors would pin it, are −0.26 eV for the Te vacancy (2−), 0.10 eV for the Te vacancy (4−), 0.09 eV for the Se vacancy (2−), 0.63 eV for Se on Te (2−), 0.51 eV for the Se vacancy (−, spin 1/2), 0.62 eV for the Te vacancy (−, spin 1/2), 1.41 eV for interstitial Te (2−), 1.74 eV for interstitial Se (2−), 2.04 eV for interstitial Se (−, spin 1/2) and 2.35 eV for interstitial Te (−, spin 1/2). Where a defect costs more at a greater charge, by these energies it never takes that charge with the Fermi level in the gap. Around the Te vacancy (2−), its 2 nearest Se (at first 2.61 Å away) move about 0.1 Å inwards.", "The Te vacancy (4+), the Te vacancy (3+), the Se vacancy (3+), interstitial Se (3+), Te on Se (6+), Te on Se (5+), Se on Te (2+) and Se on Te (+) are left out, since each doesn't hold that charge here, and takes electrons from the valence band or from distant atoms. The Te vacancy (6−), the Te vacancy (5−), the Se vacancy (4−), the Se vacancy (3−), interstitial Te (4−), interstitial Te (3−), interstitial Se (4−), interstitial Se (3−), Te on Se (2−), Te on Se (−), Se on Te (4−), Se on Te (−) and Se on Te (3−) are left out, since each doesn't hold that charge here, and gives electrons to the conduction band or to distant atoms. The Te vacancy (3−) is left out, since it gave no energy, so a limit may in truth lie deeper in the gap. Whether a defect holds a charge was tested only in PBEsol or r²SCAN, so a state that is left out might be held with the Fermi level between r²SCAN's band edge and HSE06's. The n-type limit lies beyond r²SCAN's own band edge, so such a state could pin the Fermi level sooner. A hole or an electron in a wide orbital that is made of a band's own states is taken to move with that band's edge from r²SCAN to HSE06. The formation energies above include that change, which is 0.37 eV for the Se vacancy (4+), 0.19 eV for interstitial Te (3+, spin 1/2), 0.19 eV for interstitial Te (5+, spin 1/2), 0.37 eV for interstitial Se (4+), 0.37 eV for Te on Se (2+), 0.19 eV for Te on Se (+, spin 1/2), 0.19 eV for Te on Se (3+, spin 1/2), 0.19 eV for the Te vacancy (−, spin 1/2), 0.20 eV for interstitial Se (−, spin 1/2) and 0.40 eV for Se on Te (2−)."]}, "run_times": {"this_property": ["Our DFT code, r²SCAN single point, 2 runs (6 atoms): 10 s (50 k-points) and 26 s (252 k-points) on 4 vCPUs (Intel Xeon).", "Our DFT code, r²SCAN single point with band energies, 5 runs (6 atoms): from 14 s (140 k-points, bands at 15 k-points) to 56 s (140 k-points, bands at 370 k-points) on 4 vCPUs, summing to 2.3 min.", "Our DFT code, r²SCAN single point with band energies (6 atoms, 140 k-points, bands at 15 k-points): 5 s on 16 vCPUs (AMD EPYC).", "Our DFT code, HSE06 single point with band energies (6 atoms, 96 k-points, bands at 7 k-points): 4.0 min on 16 vCPUs (AMD EPYC).", "Our DFT code, r²SCAN DFPT Γ-point phonons, permittivity and Born charges with their ground state (6 atoms, 252 k-points, further k-points of its own for the field's response): 3.2 min on 16 vCPUs (AMD EPYC).", "pydefect, finite-size charge corrections, 191 runs: 2 to 3 s each on 4 vCPUs, summing to 7.6 min.", "Its runs, timed or not, include those on the perfect crystal, and any on an element, but not those behind its hull of competing phases."]}}